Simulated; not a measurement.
{"formula": "ZnGa2TeO6", "space_group": "C2/c", "property": "band gap under pressure", "method": {"name": "r²SCAN, from cells of slightly less and more volume with the shape and atoms relaxed, at 0 K", "program": "dft", "known_error": "In our tests of r²SCAN on nine mostly stiff crystals without moments, the gap's dE/d ln V was on average 1.0 eV from the measured one and its dE/dP 7 meV per GPa, though a soft crystal's error per GPa can be many times that."}, "notes": ["The slopes leave out spin–orbit coupling, which can change them.", "The remaining notes are on the crystal's structure and ground state.", "The gap in r²SCAN is typically 20 to 30% too narrow, by our tests."], "caution": "Some of these results are doubtful; see the notes after them.", "structure": {"cell": {"a": 10.358, "b": 8.612, "c": 5.555, "beta": 103.03}, "sites": [["Zn", "4e", 0, 0.0953, 0.25], ["Ga", "8f", 0.211, 0.4021, 0.2617], ["Te", "4e", 0, 0.7188, 0.25], ["O", "8f", 0.1011, 0.1081, 0.6454], ["O", "8f", 0.1172, 0.235, 0.1015], ["O", "8f", 0.1638, 0.4317, 0.5545]], "relaxed_in": "r²SCAN", "starting_structure": "a calculated one from the Alexandria database"}, "values": {"gap_slope_with_pressure_meV_per_GPa": 9.7, "gap_slope_with_log_volume_eV": -1.04, "least_direct_gap_slope_with_log_volume_eV": null, "hydrostatic_bulk_modulus_GPa": 107}, "ground_state": {"method": "r²SCAN", "program": "dft", "energy_above_hull_meV_per_atom": 72, "band_gap_eV": 3.32, "band_gap_with_spin_orbit_eV": 3.29, "magnetic_order": "none"}, "notes_on_the_results": {"notes": ["With 2% less and more volume (steps of 0.02 in ln V), and the shape and atoms relaxed, the pressure changes by +2.24 and −2.03 GPa, which is a bulk modulus of 107 GPa. Each 1% of volume changes a by 0.14%, b by 0.55% and c by 0.36%, and the angles too.", "The r²SCAN gap changes by +24 meV when squeezed and by −17 meV when stretched, so dE/d ln V is −1.04 eV and dE/dP is 9.7 meV per GPa.", "The least direct gap changes by +14 meV when squeezed and by −5 meV when stretched. Those make no single slope. The squeezed side alone gives a dE/d ln V of −0.68 eV and the stretched side −0.27, and neither counts as a result."]}, "run_times": {"this_property": ["r²SCAN relaxation in a fixed cell, 9 runs (20 atoms, 180 k-points): from 12 s (1 step) to 32 s (7 steps) on 16 vCPUs (AMD EPYC), summing to 3.6 min.", "r²SCAN single point with band energies, 3 runs (20 atoms, bands at 60 k-points): from 7 s to 11 s (both of those: 48 k-points) on 16 vCPUs, summing to 26 s.", "Together these used 65 vCPU-minutes."]}}